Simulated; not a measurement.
{"formula": "Mg6GaO8", "space_group": "Fm-3m", "property": "electric field gradients and quadrupole couplings", "method": {"name": "r²SCAN", "program": "dft", "known_error": "In our tests on 74 crystals, none a known magnet or with a U, 83 quadrupole couplings lay typically 10% from the measured ones, but small ones can be far off, and in four salts with nearly degenerate d orbitals Fe's Mössbauer splittings were mostly 1.6 to 3 times too large."}, "notes": ["The gradients are for atoms at rest. Vzz is the tensor's principal value of largest size. A coupling is the size of eQVzz/h, for the isotope's tabulated quadrupole moment Q (Stone, IAEA, INDC(NDS)-0833, 2021). A site's number counts its element's sites in the structure's order.", "The gradients are those of the magnetic state, whose order, uneven filling of the orbitals or slight distortion can give a site a gradient or an asymmetry that the structure's symmetry forbids. Where it makes a site's atoms differ, the largest is given. An NQR line leaves out the hyperfine field of that order, which would split it.", "The remaining notes are on the crystal's structure and ground state.", "Without a U, r²SCAN can turn an insulating oxide or halide with moments into a metal.", "r²SCAN can give a metal moments that are too large, or that the real one lacks, and can choose the wrong order."], "values": {"sites": {"Mg": {"Vzz_1e21_V_per_m2": 0.45, "asymmetry": 0.22, "Vzz_axis": "along ⟨110⟩", "isotope": "25Mg", "quadrupole_coupling_size_MHz": 2.14, "highest_NQR_line_MHz": 0.637}, "Ga": {"Vzz_1e21_V_per_m2": 0.0}, "O1": {"Vzz_1e21_V_per_m2": 0.0}, "O2": {"Vzz_1e21_V_per_m2": 7.04, "asymmetry": 0.0, "isotope": "17O", "quadrupole_coupling_size_MHz": 4.36, "highest_NQR_line_MHz": 1.31}}}, "structure": {"cell": {"a": 8.4}, "sites": [["Mg", "24d", 0, 0.25, 0.25], ["Ga", "4a", 0, 0, 0], ["O", "8c", 0.25, 0.25, 0.25], ["O", "24e", 0.2342, 0, 0]], "relaxed_in": "r²SCAN", "starting_structure": "a calculated one from the Alexandria database"}, "ground_state": {"method": "r²SCAN", "program": "dft", "energy_above_hull_meV_per_atom": 106, "magnetic_order": "ferromagnetic"}, "notes_on_the_results": {"notes": ["At O2, a coarser mesh of k-points may change the gradient by up to a quarter, or by 0.04 × 10²¹ V/m² where it is small.", "The remaining notes are on the crystal's structure and ground state.", "The ground state's Fermi level lies about 0.3 eV below a gap of about 5.1 eV, with 1 hole between them for every 15 atoms."]}, "run_times": {"this_property": ["r²SCAN single point with electric field gradients (15 atoms, 11×11×11 k-mesh, spin-polarised): 12 s on 16 vCPUs (AMD EPYC).", "r²SCAN single point with electric field gradients (15 atoms, 9×9×9 k-mesh, spin-polarised): 23 s on 4 vCPUs (AMD EPYC).", "Together these used 4.7 vCPU-minutes."]}}